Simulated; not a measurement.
{"formula": "TmPt3", "space_group": "Pm-3m", "property": "relaxed structure and ground state", "method": {"name": "rev-vdW-DF2", "program": "VASP 6.6.1", "in_general": "The crystal is relaxed with density functional theory in VASP, a plane-wave PAW code, using rev-vdW-DF2, a nonlocal van der Waals functional, with spin. DFT starts from a learned potential's guess (PET-MAD or PET-OMat) where that lies near the starting structure, and from the starting structure too where the guess goes far. A few collinear magnetic orders are tried wherever a moment survives, and the relaxation keeps the starting symmetry unless such an order lowers it. All this is at 0 K, for perfectly ordered crystals, without zero-point energy, spin–orbit coupling or a Hubbard U. VASP gives the energies, forces and stresses, and our own optimiser moves the atoms and the cell, with the stress corrected for the finite cutoff.", "caveats": ["Holding 4f in the core can leave false steps in formation energy against La and Lu, which keep it in the valence. We haven't measured them in rev-vdW-DF2. A frozen 4f shell overstates the lanthanides' contraction. In our r²SCAN tests against measured cells, insulators' volumes were typically 2% too large with Pr or Nd and 1 to 2% too small with Dy to Tm, against 0.5% too large with Y, La or Lu.", "Our PAW files hold the 4f electrons of Tm in the core, as those of a trivalent ion, so its 4f moments and levels are left out unless a method treats that shell by name."]}, "notes": ["Tm is calculated as trivalent, with its 4f electrons held in the core, so their moment and levels are left out.", "Holding 4f in the core can leave false steps in formation energy against La and Lu, which keep it in the valence. We haven't measured them in rev-vdW-DF2. A frozen 4f shell overstates the lanthanides' contraction. In our r²SCAN tests against measured cells, insulators' volumes were typically 2% too large with Pr or Nd and 1 to 2% too small with Dy to Tm, against 0.5% too large with Y, La or Lu."], "structure": {"cell": {"a": 4.064}, "sites": [["Tm", "1a", 0, 0, 0], ["Pt", "3c", 0, 0.5, 0.5]], "relaxed_in": "rev-vdW-DF2", "starting_structure": "a measured one from the Crystallography Open Database", "before_relaxation": {"space_group": "Pm-3m", "cell": {"a": 4.04}, "sites": [["Tm", "1a", 0, 0, 0], ["Pt", "3c", 0, 0.5, 0.5]]}}, "values": {"volume_Å3_per_atom": 16.78, "density_g_per_cm3": 18.66, "formation_energy_eV_per_atom": -1.104, "band_gap_eV": 0.0, "magnetic_order_without_4f_moments": "none"}, "measured": ["Measured at an unlisted temperature: a = 4.040 Å (Erdmann and Keller, Journal of Solid State Chemistry 7, 40, 1973; COD 1523571). The relaxed volume is 1.8% larger."], "notes_on_the_results": {"notes": ["Relaxed TmPt₃: space group Pm-3m, 4 atoms in the primitive cell, 16.78 Å³ per atom, 18.66 g/cm³", "Neighbours: Tm has 12 Pt at 2.87 Å [cuboctahedron]. Pt has 4 Tm at 2.87 Å and 8 Pt at 2.87 Å [cuboctahedron].", "Formation energy: −1.104 eV per atom, from hcp Tm (space group P6_3/mmc) and fcc Pt (space group Fm-3m).", "Magnetism: no moments. No lower state came from starting with parallel spins. Tm's 4f moment is left out, since its 4f electrons are held in the core.", "Band gap (rev-vdW-DF2): none, so it is a metal. The density of states at the Fermi level, averaged over about 0.1 eV, is 0.77 per eV per atom."]}, "run_times": {"this_calculation": ["VASP, rev-vdW-DF2 single point, 3 runs (4 atoms, light settings): from 14 s (500 k-points) to 26 s (500 k-points, spin-polarised) on 16 vCPUs (AMD EPYC), summing to 59 s.", "The learned potential PET-OMat, finite-difference Hessian to precondition DFT's relaxation, 2 runs (4 atoms): 8 to 10 s each on 4 vCPUs (AMD EPYC).", "VASP, rev-vdW-DF2 relaxation, 2 runs (4 atoms, 3 steps): 37 s (250 k-points) and 96 s (13×13×13 k-mesh) on 16 vCPUs (AMD EPYC).", "VASP, rev-vdW-DF2 single point with band energies (4 atoms, 686 k-points, bands at 78 k-points): 27 s on 16 vCPUs (AMD EPYC).", "Together these used 60 vCPU-minutes."]}}